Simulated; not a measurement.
{"formula": "Ca3RhBi3", "space_group": "C2/m", "property": "electric field gradients and quadrupole couplings", "method": {"name": "r²SCAN+rVV10", "program": "dft", "known_error": "In our tests on 74 crystals, 83 quadrupole couplings of various elements lay typically 10% from the measured ones, and within 25% four times in five, though small ones can be far off."}, "notes": ["The gradients are for atoms at rest. Vzz is the tensor's principal value of largest size. A coupling is the size of eQVzz/h, for the isotope's tabulated quadrupole moment Q (Stone, IAEA, INDC(NDS)-0833, 2021, and for Bi arXiv:2503.19488). A site's number counts its element's sites in the structure's order. The gradients are calculated with harder PAW data than usual, which can change the gradients at elements other than Bi by about a tenth.", "Spin–orbit coupling is left out, which can move the gradients at and beside Bi. In our tests it moved some heavy elements' by next to nothing, and Bi's in Bi₂Se₃ by over half."], "caution": "Some of these results are doubtful; see the notes after them.", "structure": {"cell": {"a": 11.682, "b": 4.562, "c": 15.276, "beta": 105.69}, "sites": [["Ca", "4i", 0.039, 0, 0.3881], ["Ca", "4i", 0.0615, 0, 0.9107], ["Ca", "4i", 0.2586, 0, 0.2358], ["Rh", "4i", 0.2542, 0, 0.6072], ["Bi", "4i", 0.3356, 0, 0.9262], ["Bi", "4i", 0.3534, 0, 0.4584], ["Bi", "4i", 0.4482, 0, 0.7556]], "relaxed_in": "r²SCAN+rVV10", "starting_structure": "a calculated one from the Alexandria database"}, "values": {"sites": {"Ca1": {"Vzz_1e21_V_per_m2": 1.04, "asymmetry": 0.41, "isotope": "43Ca", "quadrupole_coupling_size_MHz": 1.03, "highest_NQR_line_MHz": 0.216}, "Ca2": {"Vzz_1e21_V_per_m2": -0.93, "asymmetry": 0.16, "isotope": "43Ca", "quadrupole_coupling_size_MHz": 0.921, "highest_NQR_line_MHz": 0.197}, "Ca3": {"Vzz_1e21_V_per_m2": 1.18, "asymmetry": 0.44, "isotope": "43Ca", "quadrupole_coupling_size_MHz": 1.16, "highest_NQR_line_MHz": 0.245}, "Rh": {"Vzz_1e21_V_per_m2": 4.42, "asymmetry": 0.11}, "Bi1": {"Vzz_1e21_V_per_m2": 88.6, "asymmetry": 0.19, "Vzz_axis": "towards a neighbouring Bi", "isotope": "209Bi", "quadrupole_coupling_size_MHz": 904, "highest_NQR_line_MHz": 150}, "Bi2": {"Vzz_1e21_V_per_m2": 47.1, "asymmetry": 0.58, "Vzz_axis": "along a", "isotope": "209Bi", "quadrupole_coupling_size_MHz": 481, "highest_NQR_line_MHz": 77.9}, "Bi3": {"Vzz_1e21_V_per_m2": 60.2, "asymmetry": 0.36, "Vzz_axis": "at 73° to its shortest bond (to Rh)", "isotope": "209Bi", "quadrupole_coupling_size_MHz": 614, "highest_NQR_line_MHz": 101}}}, "ground_state": {"method": "r²SCAN+rVV10", "program": "dft", "energy_above_hull_meV_per_atom": 88, "magnetic_order": "none"}, "notes_on_the_results": {"notes": ["By Löwdin's projections, Bi1's p orbital along the axis of Vzz holds 1.00 electrons, and the two across it 1.43 each on average; Bi2's p orbital along the axis of Vzz holds 1.04 electrons, and the two across it 1.24 each on average; Bi3's p orbital along the axis of Vzz holds 1.10 electrons, and the two across it 1.38 each on average. These counts move charge from anions to cations, so they compare only between sites with like neighbours, and to about 0.03 electron. In our tests such counts followed large changes of a gradient, but not always those of about 10%.", "At Ca1, Ca2, Ca3 and Rh, a coarser mesh of k-points may change the gradient by up to a quarter, or by 0.04 × 10²¹ V/m² where it is small."]}, "run_times": {"this_property": ["r²SCAN+rVV10 single point with electric field gradients, 2 runs (14 atoms, 800 eV cutoff): 56 s (540 k-points) and 96 s (288 k-points) on 16 vCPUs.", "r²SCAN+rVV10 single point (14 atoms, 288 k-points): 47 s on 16 vCPUs (Intel Xeon).", "Together these used 53 vCPU-minutes."]}}